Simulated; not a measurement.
{"formula": "MnTe", "space_group": "Fm-3m", "property": "lattice thermal conductivity", "of": {"temperature_K": 600}, "method": {"name": "the phonons' Boltzmann equation with three-phonon, four-phonon and isotope scattering but none by spins, and wave-like tunnelling between branches, on forces from r²SCAN+rVV10", "program": "The DFT code, phono3py 4.13 and FourPhonon 1.3, with our own scripts for the force constants", "known_error": "In our tests near 300 K, some in PBEsol, crystals that were too anharmonic for this method or had imaginary modes came out at 0.3 to 4 times the measured value."}, "notes": ["Wavevectors q are in the reciprocal axes of the conventional cell.", "The values leave out spin–orbit coupling.", "The remaining notes are on the crystal's structure and ground state.", "A real form can lie above another if it is made at high pressure or temperature. DFT can also misrank two forms, as r²SCAN puts rutile above anatase, and hcp Co above bcc.", "Without a U, the gap in r²SCAN+rVV10 of a compound with moments on an open d shell can be several times too narrow.", "With spin–orbit coupling a gap in r²SCAN+rVV10 is usually too narrow, so it needn't be nearer the real one than the gap without.", "r²SCAN+rVV10 can choose the wrong magnetic order, or give one to a crystal that really has none."], "caution": "Some of these results are doubtful; see the notes after them.", "values": {"conductivity_W_per_m_K": null}, "structure": {"cell": {"a": 5.793}, "sites": [["Mn", "4a", 0, 0, 0], ["Te", "4b", 0.5, 0.5, 0.5]], "relaxed_in": "r²SCAN+rVV10", "starting_structure": "a calculated one from the Materials Project"}, "ground_state": {"method": "r²SCAN+rVV10", "program": "dft", "energy_above_hull_meV_per_atom": 57, "magnetic_order": "antiferromagnetic"}, "notes_on_the_results": {"notes": ["The conductivity isn't settled, since in displacements as large as thermal motion's at 600 K the cubic forces are 39.3% of the harmonic ones, and we trust force constants of the lattice at rest only up to 30%. The fitted force constants give no imaginary phonon.", "Its phonons' widths are on average 12.8% of their frequencies, where we trust this perturbation theory only up to 8%. Without four-phonon scattering, whose calculated rates are unsure once they are so high, the mean width would be 7.4%. The solution itself came to 1.48 W/(m K), as a mean over directions. That and the figures below may be far off, and count as no values. In our tests, crystals that were too anharmonic mostly came out at 0.4 to 0.9 times their measured conductivities, but CuI at 4 times. The force constants were fitted to the forces in 66 randomly displaced supercells, with Born charges found by perturbation theory with PBEsol+U, on the crystal as relaxed in that, with a U of 3.9 eV on Mn.", "The forces are those of the antiferromagnetic state that was calculated, at 0 K. Its spins then have less symmetry than the crystal, so the fit averages the force constants over their domains, and misses the harmonic forces by 6.2%. Heat that the spins carry is left out, and so is their scattering of phonons. That scattering would lower the lattice's part, above all where the spins are disordered. In our test at 300 K, MnF₂, MnO and MnTe, and NiO and Fe₂O₃ with a U, came out at 0.7 to 1.4 times their measured conductivities, but Cr₂O₃ at 3.4 times.", "The heat capacity is 1.69 MJ/(m³ K). In displacements as large as classical thermal motion's, the cubic forces are 39% of the harmonic ones. The strongest bonds set that figure, which says little of a loosely held atom. Over all the modes, most of which carry little heat, the phonons' widths are on average 12.8% of their frequencies, and would be 7.4% without four-phonon scattering. Four-phonon collisions make 28% of the scattering of those that carry the heat.", "Half of the heat is carried by phonons below 49 cm⁻¹, and nine tenths below 97, in a spectrum that reaches 182. Half is carried by free paths of over 4.6 nm, in modes that hold 2.6% of the heat capacity. Half is carried by phonons that are faster than 2.1 km/s, and half by those that live longer than 1.9 ps. These medians follow whichever modes still carry the heat, so more scattering can raise them.", "By frequency, in steps of 20 cm⁻¹ from zero, the shares of the heat are 22, 20, 20, 18, 12 and 3%, with 5% above 120. By branch, counted from the lowest at each wavevector, they are 31, 27, 36, 2, 1 and 2%.", "These are the 8 modes with the largest shares of the heat on this mesh of 9,261 wavevectors, each with its number of equivalent wavevectors, its frequency, speed and lifetime, and their joint share: branch 3 at q = (1/21, 1/21, 1/21), ×8, 19 cm⁻¹, 3.9 km/s, 47 ps, 7.4%; branch 1 at q = (2/21, 0, 0), ×6, 12 cm⁻¹, 2.1 km/s, 130 ps, 4.2%; branch 2 at q = (2/21, 0, 0), ×6, 12 cm⁻¹, 2.1 km/s, 130 ps, 4.2%; branch 1 at q = (2/21, 2/21, 0), ×12, 17 cm⁻¹, 2.1 km/s, 68 ps, 3.5%; branch 1 at q = (4/21, 2/21, 0), ×24, 26 cm⁻¹, 1.9 km/s, 42 ps, 3.0%; branch 3 at q = (2/21, 2/21, 0), ×12, 31 cm⁻¹, 3.8 km/s, 7.5 ps, 1.3%; branch 3 at q = (2/21, 2/21, 2/21), ×8, 37 cm⁻¹, 3.8 km/s, 12 ps, 1.2%; branch 1 at q = (5/21, 1/7, 1/21), ×48, 33 cm⁻¹, 1.8 km/s, 8.1 ps, 1.0%. The modes nearest Γ also stand for the longer waves that the mesh misses, so their shares, and those of the lowest frequencies, depend on the mesh. The four-phonon rates are sampled at random, so the lifetime and share of a mode that is scattered mostly that way can be far off.", "It would be 41% higher without four-phonon scattering, the same with one isotope of each element, and the same by relaxation times, which treat every collision as resisting the flow. Tunnelling between modes gives 12% of it, or 0.17 W/(m K), which is left out of the shares of the heat above. Our own correction for the longest sound waves, which phono3py's mesh samples poorly, gives 7% of the conductivity. In grains of 100 nm, whose walls scatter every phonon, it is 1.20 W/(m K), or 81% as much. Of the heat in those grains, tunnelling aside, half is carried below 57 cm⁻¹ and nine tenths below 101, and the lowest three branches carry 93%. Tunnelling isn't calculated again for the mean values without four-phonon scattering, with one isotope of each element and in grains, but is held at 0.17 W/(m K).", "By the fitted force constants, the lowest optical mode at Γ is 123 cm⁻¹, with 70% of its kinetic energy on Mn and 30% on Te; and the lowest mode of the waves that double the cell, at X, is 38 cm⁻¹, moving the atoms mostly across the wavevector, with 56% of its kinetic energy on Te and 44% on Mn. Under 40 cm⁻¹ the fit can be off by tens of cm⁻¹, and can hide a weak instability.", "At 600 K its phonons are strongly damped. Heat then also shifts their frequencies, which is left out, and can change the value by a third or more.", "A separate calculation of its harmonic spectrum, by frozen waves, found no imaginary mode at its own wavevectors.", "The remaining notes are on the crystal's structure and ground state.", "The crystal lies 57 meV per atom above another structure of this formula, one from our own calculations in space group P4/nmm.", "Another structure of this formula, a measured one (COD 1537607) in space group P6_3/mmc, lies 45 meV per atom below the crystal."]}, "run_times": {"this_property": ["Drawing of randomly displaced supercells: 1 s on 4 vCPUs (AMD EPYC).", "r²SCAN+rVV10 single point, 66 runs (spin-polarised): from 12 s (24 atoms, 2×2×2 k-mesh) to 69 s (32 atoms, 36 k-points) on 16 vCPUs (AMD EPYC), summing to 26 min.", "r²SCAN+rVV10 single point, 4 runs (16 atoms, 12 k-points, spin-polarised): 17 to 25 s each on 4 vCPUs (AMD EPYC), summing to 87 s.", "PBEsol+U single point, 6 runs (4 atoms, spin-polarised): from 5 s (108 k-points) to 8 s (500 k-points) on 4 vCPUs (AMD EPYC), summing to 38 s.", "PBEsol+U search for the lowest filling of the orbitals, 2 runs (4 atoms, 36 k-points, spin-polarised, light settings): 4 s each on 4 vCPUs (AMD EPYC).", "PBEsol+U relaxation (4 atoms, 196 k-points, spin-polarised, 4 steps): 8 s on 4 vCPUs (AMD EPYC).", "PBEsol+U single point with band energies, 3 runs (4 atoms, 500 k-points, spin-polarised): from 10 s (bands at 19 k-points) to 18 s (bands at 151 k-points) on 4 vCPUs (AMD EPYC), summing to 39 s.", "PBEsol+U DFPT permittivity and Born charges with their ground state (4 atoms, 256 k-points, 864-point k-mesh for the field's response in a reduced basis, 2,592-point k-mesh for the sum of the electric susceptibility, spin-polarised): 2.2 min on 16 vCPUs (AMD EPYC).", "phono3py and FourPhonon, phonon Boltzmann transport with three-phonon scattering and randomly sampled four-phonon processes, after a fit of force constants to given forces (2 atoms, 9,261 three-phonon q-points): 88 s on 16 vCPUs (Intel Xeon).", "Together these used 8.1 vCPU-hours."]}}